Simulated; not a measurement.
{"formula": "HgCd2S3", "space_group": "Cc", "property": "piezoelectric response", "method": {"name": "r²SCAN+rVV10, from the Berry phases and stresses of strained cells, the Born charges and the vibrations at Γ, at 0 K, with the response to a field in r²SCAN", "program": "dft", "known_error": "In our tests of r²SCAN on three crystals like wurtzite, d₃₃ was 2 to 20% from the measured one, and a soft crystal's coefficients, or those whose electrons' and atoms' parts largely cancel, can be much further off."}, "notes": ["The coefficients are the independent ones of one domain, in Voigt's notation, with x along a and y in the plane of a and b. e is for a held strain, and d for a free crystal. Both change sign in the inverted crystal.", "The values leave out spin–orbit coupling.", "The remaining notes are on the crystal's structure and ground state.", "Without spin–orbit coupling, a narrow gap in r²SCAN+rVV10 of a compound of Sb, Te, Hg or Tl can be too wide as well as too narrow."], "values": {"largest_longitudinal_e_C_per_m2": 0.54, "largest_longitudinal_d_pC_per_N": 11.7, "largest_shear_d_pC_per_N": 20.2, "size_of_hydrostatic_d_pC_per_N": 0.1, "largest_longitudinal_g_mV_m_per_N": 98.0, "largest_thickness_coupling_k2_percent": 2.7, "largest_shear_thickness_coupling_k2_percent": 7.8, "largest_clamped_film_e31f_C_per_m2": 0.55, "largest_harvesting_figure_GPa": 2.6, "e_C_per_m2": {"e11": 0.36, "e12": -0.37, "e13": 0.02, "e15": 0.26, "e24": 0.26, "e26": -0.35, "e31": 0.26, "e32": 0.28, "e33": -0.54, "e35": -0.01}, "d_pC_per_N": {"d11": 7.8, "d12": -8.2, "d13": 0.4, "d15": 10.9, "d24": 11.9, "d26": -15.0, "d31": 5.7, "d32": 6.1, "d33": -11.7, "d35": -0.5}, "elastic_constants_GPa": {"C11": 88.3, "C12": 52.5, "C13": 47.6, "C22": 88.2, "C23": 47.7, "C33": 93.8, "C44": 12.8, "C55": 13.0, "C66": 18.0, "C15": 7.1, "C25": -7.2, "C35": -0.2, "C46": -7.2}}, "structure": {"cell": {"a": 7.182, "b": 12.436, "c": 7.188, "beta": 109.53}, "sites": [["Hg", "4a", 0, 0.0841, 0], ["Cd", "4a", 0.0001, 0.25, 0.5002], ["Cd", "4a", 0.4985, 0.0829, 0.5002], ["S", "4a", 0.3729, 0.4159, 0.123], ["S", "4a", 0.3739, 0.2483, 0.6266], ["S", "4a", 0.3774, 0.0837, 0.1266]], "relaxed_in": "r²SCAN+rVV10", "starting_structure": "a calculated one from the Alexandria database"}, "ground_state": {"method": "r²SCAN+rVV10", "program": "dft", "energy_above_hull_meV_per_atom": 18, "magnetic_order": "none"}, "notes_on_the_results": {"notes": ["The longitudinal e is largest in size along (x, y, z) = (0.00, 0.00, 1.00), at −0.54 C/m². Of that, +0.81 comes from the electrons with the atoms held, and −1.35 from the atoms' shifts, to which the vibration at 211 cm⁻¹ (83% S and 13% Cd, by kinetic energy) gives −1.14.", "A plate's most nearly longitudinal thickness vibration has a coupling k² of up to 2.7%, with the plate's normal along (x, y, z) = (0.00, 0.00, 1.00). Along it, the static permittivity with the cell held is 12.5, and the stiffness against stretching is 94 GPa. A shear thickness vibration's k² is up to 7.8%, with the normal along (x, y, z) = (−0.28, 0.50, 0.82). Its motion is along (x, y, z) = (−0.41, 0.71, −0.58), with an e of 0.46 C/m² in size and a stiffness at zero field of 22.9 GPa. The static permittivity along that normal is 12.4.", "In a film that its substrate holds in the plane, the transverse coefficient e₃₁,f, which is the charge on its faces for a stretch in the plane, is up to 0.55 C/m² in size, with the film's normal along (x, y, z) = (0.02, 0.00, 1.00). With that normal, e₃₁,f is +0.55 C/m² for a stretch along (x, y, z) = (0.00, 1.00, 0.00), against +0.54 for one across that. Of the +0.55, −0.82 comes from the electrons with the atoms held, and +1.37 from the atoms' shifts, to which the vibration at 211 cm⁻¹ (83% S and 13% Cd, by kinetic energy) gives +1.20. The harvesting figure e₃₁,f²/ε is up to 2.6 GPa, with the normal along (x, y, z) = (0.02, 0.00, 1.00), where the film's relative permittivity is 12.8.", "In size, the largest longitudinal d is 11.7 pC/N, along (x, y, z) = (0.00, 0.00, 1.00). The largest voltage coefficient g of a plate with electrodes on its faces, which is d over the free crystal's permittivity, both along its normal, is 98.0 mV m/N, along (x, y, z) = (0.94, 0.00, 0.33). The largest shear coefficient of any cut is 20.2 pC/N in size, with the field along (x, y, z) = (−0.82, 0.00, 0.58), and the shear in the plane normal to the field. The hydrostatic coefficient, which is the polarisation that an equal pressure on all sides gives, is 0.1 pC/N in size."]}, "run_times": {"this_property": ["r²SCAN+rVV10 finite-difference Γ-point phonons with their ground state (12 atoms, 84 k-points): 3.2 min on 16 vCPUs (AMD EPYC).", "r²SCAN DFPT permittivity and Born charges with their ground state (12 atoms, 84 k-points, 288-point k-mesh for the density and further k-points of its own for the field's response): 4.7 min on 16 vCPUs (AMD EPYC).", "r²SCAN+rVV10 single point with Berry-phase polarisation, 2 runs (12 atoms, 7×7×7 k-mesh): 11 to 14 s each on one H100 GPU.", "r²SCAN+rVV10 single point with Berry-phase polarisation, 7 runs (12 atoms, 7×7×7 k-mesh): 69 s to 2.5 min each on 16 vCPUs, summing to 11 min.", "Together these used 5.0 vCPU-hours and 25 s of an H100."]}}